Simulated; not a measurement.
{"formula": "Ga4As3P", "space_group": "P-43m", "property": "point defect", "of": {"defect": "interstitial H"}, "method": {"name": "DD-RSH-CAM supercell at one k-point, with the atoms held where r²SCAN left them after a search in PBEsol, and corrected for its size", "program": "VASP 6.6.1, with our DFT code for the band gap and the permittivities, and pydefect 0.10.1 for the correction", "known_error": "Hydrogen's levels were 0.13 eV from measured ones on average in eight semiconductors."}, "notes": ["Charges from +1 to −1 were calculated, in a supercell of 48 atoms whose images lie 9.7 Å apart. There, at one mean-value k-point, away from Γ, VASP relaxed twelve defect structures with PBEsol, and then, with r²SCAN, the best at each charge that the defect held. A relaxation stops, often at its first step in the second functional, once it is predicted to gain under 4 meV more in the first or 8 meV in the second, and that gain is counted. One that runs out of steps may have up to 50 meV left. The size correction (after Kumagai and Oba) uses a static permittivity of 12.9.", "VASP then ran DD-RSH-CAM on four of the defect's structures and on the perfect cell, with the atoms held. Those are the states that were stable in r²SCAN or might become so, and the hybrid hasn't tested any other charge. The valence-band top is the perfect cell's highest level, moved by r²SCAN's step from its k-point to the true top, and the gap of 1.8 eV is DD-RSH-CAM's by our DFT code. DD-RSH-CAM's share of exact exchange falls from 100% at short range to 9% at long range, which is the inverse of the crystal's electronic permittivity, and is half way between at 0.4 Å.", "Only its likeliest places were calculated, so a lower one may have been missed. Only the nearest neighbours are listed, so longer bonds may be left out.", "The remaining notes are on the crystal's structure and ground state.", "The gap in r²SCAN is typically 20 to 30% too narrow, by our tests."], "structure": {"cell": {"a": 5.611}, "sites": [["Ga", "4e", 0.2457, 0.2457, 0.2457], ["As", "3c", 0, 0.5, 0.5], ["P", "1a", 0, 0, 0]], "relaxed_in": "r²SCAN", "starting_structure": "an ordered model of a disordered alloy, made by putting other elements into a structure from the Materials Project or the Crystallography Open Database and relaxing it with the learned potential PET-OMat"}, "values": {"host_band_gap_eV": 1.82, "stable_charges": [1, -1], "transition_levels": [{"charges": "+1/-1", "above_valence_band_eV": 1.15, "below_conduction_band_eV": 0.66}]}, "ground_state": {"method": "r²SCAN", "program": "our DFT code", "energy_above_hull_meV_per_atom": 5, "magnetic_order": "none"}, "notes_on_the_results": {"notes": ["As the Fermi level rises through the gap, the defect's charge goes from +1 to −1. (+1/−1) lies 1.15 eV above the valence-band top and 0.66 eV below the conduction-band bottom. It takes more than one electron at once (negative U), and there the charge 0 lies 0.40 eV higher.", "Counting from the valence-band top, the study from r²SCAN's energies, in HSE06's gap of 1.7 eV, has (+1/−1) at 1.03 eV. That puts (+1/−1) 0.64 eV below HSE06's conduction-band bottom.", "At a charge of +1, it has 1 P at 1.40 Å. At a charge of −1, it has 1 Ga at 1.73 Å."]}, "run_times": {"this_property": ["Our DFT code, r²SCAN DFPT permittivity and Born charges with their ground state (8 atoms, 128 k-points, 432-point k-mesh for the density and further k-points of its own for the field's response): 2.8 min on 4 vCPUs (AMD EPYC).", "Our DFT code, RPA@r²SCAN dielectric matrix at one q-point with its ground state (8 atoms, 4 k-points, 737 empty bands, 150 eV screening cutoff): 5 s on 16 vCPUs (AMD EPYC).", "Our DFT code, DD-RSH-CAM single point (8 atoms, 5×5×5 k-mesh): 23 s on 16 vCPUs (AMD EPYC).", "Our DFT code, DD-RSH-CAM's screened stand-in single point with band energies (8 atoms, 5×5×5 k-mesh, bands at 2 k-points): 46 s on 16 vCPUs (AMD EPYC).", "Our DFT code, r²SCAN single point (8 atoms, 54 k-points): 6 s on 4 vCPUs (AMD EPYC).", "Our DFT code, HSE06 single point with band energies (8 atoms, 5×5×5 k-mesh, bands at 2 k-points): 35 s on 16 vCPUs (AMD EPYC).", "Our DFT code, r²SCAN single point with band energies (8 atoms, 5×5×5 k-mesh, bands at 4 k-points): 7 s on 4 vCPUs (AMD EPYC).", "Our DFT code, r²SCAN DFPT Γ-point phonons, permittivity and Born charges with their ground state (8 atoms, 128 k-points, 432-point k-mesh for the density and further k-points of its own for the field's response): 66 s on 16 vCPUs (AMD EPYC).", "pydefect, finite-size charge corrections, 17 runs: 2 to 4 s each on 4 vCPUs, summing to 41 s.", "Its runs, timed or not, include those on the perfect crystal, and the semilocal search for the defect's structures."]}}